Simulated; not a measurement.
{"kind": "a ferroelectric domain wall's energy and its barrier to moving", "material": "AgI", "phase": "wurtzite (P6₃mc), whose non-polar parent has flat hexagonal layers. That phase is assumed, and needn't be the stable one, nor switch in practice", "condition": "a bulk crystal strained across its polar axis, by −3% in both directions, with c relaxed, as in a film", "wall": "180° wall on (10-10), the zigzag inversion boundary IDB*", "method": "Plane-wave PAW DFT at 0 K, with no applied field and no zero-point energy, in our DFT code, whose builds are named with the runs below. The main method is r²SCAN+rVV10, on whose forces the structures were relaxed. The periodic cell has 36 sites and two walls, and is 35 Å long. Its first two vectors are the single domain's, and its third was free, under that domain's own stress, so that the energies are enthalpies. The two domains were joined at a plane and relaxed, from 3 starts. The learned potential PET-MAD then relaxed 15 shaken or shifted copies of one wall, and DFT tried 1 of the other forms that it found. In these soft halides the lower structures that such a search finds are mostly no single flat wall, as further rows reverse or cations leave their columns, though some are another form of one. So the wall was kept as the plain join relaxed, in every method. The step is a climbing elastic band of 15 images, on which one wall moves by 3.87 Å to its next like place, everywhere at once. PET-MAD relaxed 4 starting paths, and DFT 1 of them, with steps that the potential proposed. All that was done again in r²SCAN and PBEsol, each from its own relaxed crystal. The values in LDA and HSE06 are single points on the main method's structures, stretched to each one's own lattice, which tend to agree better than separate relaxations would. Our DFT code's energies are on a 3×4×1 k-mesh through Γ, where the relaxations had it shifted, at a cutoff of 420 eV (330 in HSE06). Its search for lower electronic states was on for each of those points, which were closed shells, without spin. A real wall moves far more easily, by small nuclei and with the help of heat.", "numerical_checks": "In a few early wurtzites and PbTiO₃, VASP's wall energies and barriers on the same structures lay within 3% of these. In 19 walls a search three times as wide changed no energy by over 0.1%, and lowered no barrier by over 3.4 mJ/m² (7%). In short cells of 17 wurtzites and PbTiO₃ the RPA's wall energies lay 3 to 14% over r²SCAN's, and its barriers within 9%. In AgI, CuI and CuBr its energies were 25 to 290% higher, and its barriers up to 41%. In nine fluorites its energies lay within 3%, but for the Pbca wall's, which were about 10 mJ/m² (35 to 71%) lower, and its barriers were up to 54% higher. In longer cells GaN's values moved by under 1%, and the energy and barrier of PbTiO₃'s 90° wall by 1.5 and 11%.", "series": ["The 180° wall on (10-10), the zigzag inversion boundary IDB*, in bulk AgI that is strained across its polar axis, changing the biaxial strain"], "lab_check": "No measured barrier or binding energy was found, nor any directly measured wall energy, so those are unchecked. The main method met five of six marks on walls' structure and gap, which were set beforehand. At GaN's (10-10) wall one domain's Ga layers lie 7.5 pm along c from the other's N layers, against a measured 8 ± 1 (7% less), and the wall expands by 4.7 pm, against 0 ± 4, which is the miss (1.7% of the planes' spacing; Labat et al., doi:10.1021/acsnano.5b03857). That plane is lower than (11-20), as is seen. The gap there is unchanged within 0.4%, where luminescence suggests a fall of 0.55% (arXiv:1607.04036). That met its mark only barely, so small changes of a gap shouldn't be trusted. In GaN with 31% Sc, the steps between facing columns are 2% larger for the metals, and 15% smaller for N, than those imaged in a film that its authors modelled at that share (arXiv:2312.08645).", "doubts": ["Some of these results are doubtful; see the notes after them."], "wall_energy_mJ_per_m2": {"r²SCAN+rVV10": -3.7, "r²SCAN": 14.7, "PBEsol": 10.6, "LDA": 3.2, "HSE06": 56.2}, "lower_structures_that_aren't_counted": "The search, or a dip in a band, lowered the cell by 62 mJ/m² in r²SCAN+rVV10, 31 mJ/m² in r²SCAN and 52 mJ/m² in PBEsol, so the plain join is only metastable there.", "barrier_to_one_step_mJ_per_m2": {"r²SCAN": 63.3, "PBEsol": 77.5}, "agreement": "The methods disagree on the sign of the wall's energy, and span 107% of the largest value. The methods agree on the sign of the barrier, and span 18% of the largest value.", "frame": "The wall lies in the xy plane, with the domain A above it and B below, and a step moves it upwards, so that B grows. From the non-polar parent, A's cations are shifted against its anions towards +x, and B's towards −x, and at a 90° wall both towards +z as well. A row is a line of atoms along x.", "in_r²SCAN+rVV10": {"single_domain": {"lattice_Å": {"a": 4.465, "c": 7.831}, "tensile_stress_GPa": {"a": -0.9, "c": 0.0}, "change_of_polarisation_as_the_wall_passes_by_Berry_phases_µC_per_cm2": 50.5}, "expansion_across_the_wall_pm": -24, "offset_of_A's_cation_lattice_from_B's_along_x_and_y_pm": [286, 0], "rows_across_the_wall": {"columns": "element, height above the wall (Å), shift along x (Å) from the middle of its three anions in the basal plane and the two along c", "rows": ["Ag -6.4 -1.142", "Ag -5.2 -1.157", "Ag -2.6 -1.116", "Ag -1.3 -1.303", "Ag 1.3 1.304", "Ag 2.6 1.112", "Ag 5.2 1.158", "Ag 6.4 1.138"]}, "bonds_and_charges": {"about": "An ion's neighbours are the counter-ions within 1.27 times the mean of its three shortest bonds.", "in_a_domain": {"Ag": {"ions_by_number_of_neighbours": {"4": 2}, "shortest_mean_longest_bond_Å": [2.78, 2.808, 2.82], "least_and_most_Bader_charge": [0.33, 0.33]}, "I": {"least_and_most_Bader_charge": [-0.33, -0.33]}}, "within_2.9_Å_of_the_wall": {"Ag": {"ions_by_number_of_neighbours": {"4": 4}, "shortest_mean_longest_bond_Å": [2.757, 2.823, 2.966], "least_and_most_Bader_charge": [0.32, 0.33]}, "I": {"least_and_most_Bader_charge": [-0.33, -0.32]}}}}, "in_r²SCAN": {"lattice_Å": {"a": 4.511, "c": 7.87}, "tensile_stress_GPa": {"a": -0.9, "c": 0.0}, "change_of_polarisation_as_the_wall_passes_by_Berry_phases_µC_per_cm2": 48.8}, "in_PBEsol": {"lattice_Å": {"a": 4.424, "c": 7.714}, "tensile_stress_GPa": {"a": -1.2, "c": 0.0}, "change_of_polarisation_as_the_wall_passes_by_Berry_phases_µC_per_cm2": 50.4}, "band_edges": {"about": "On the k-mesh, with the potentials lined up in the middles of the domains.", "r²SCAN+rVV10": {"gap_of_a_single_domain_eV": 1.713, "gap_of_the_cell_with_walls_eV": 1.671, "shifts_of_its_valence_and_conduction_edges_eV": [-0.02, -0.06]}, "HSE06": {"gap_of_a_single_domain_eV": 2.464, "gap_of_the_cell_with_walls_eV": 2.407, "shifts_of_its_valence_and_conduction_edges_eV": [-0.01, -0.07]}}, "structure_in_r²SCAN+rVV10": {"about": "The atoms within 5.5 Å of the plane where the domains were joined, in Å.", "cell": [[7.831, 0.0, 0.0], [0.0, 4.465, 0.0], [0.0, 2.232, 34.321]], "atoms": ["Ag 2.467 0.000 -5.174", "I -0.301 0.001 -4.943", "Ag -1.395 0.001 -2.323", "I 3.659 0.000 -2.599", "Ag 2.446 2.232 -1.384", "I -0.291 2.233 -1.043", "Ag 1.442 2.232 1.364", "I 4.179 2.231 1.024", "Ag 5.279 4.463 2.309", "I 0.227 4.465 2.575", "Ag 1.422 4.464 5.148", "I 4.191 4.465 4.931"]}, "notes_on_the_results": {"doubts": ["In r²SCAN+rVV10: Even in the middles of the domains, atoms lie up to 0.10 Å from the perfect crystal's places, so the two walls may feel each other.", "The values are those of the plain join, though the search found a lower structure in at least one functional.", "In r²SCAN+rVV10: The band passes a form that lies at least 85 meV below both its ends (45% of its height), which the values leave out. With so deep a dip, the band is given no barrier.", "In PBEsol: The band passes a form that lies at least 68 meV below both its ends (29% of its height), which the values leave out.", "A barrier is its band's top over that join, and the images can step over a well. "]}, "run_times": ["r²SCAN+rVV10 relaxation of the unit cell in our DFT code, with starts or steps proposed by the learned potential PET-MAD, and its Berry phases, 2 runs (4 atoms): 77 to 122 s each on 8 vCPUs (Intel Xeon).", "r²SCAN+rVV10 relaxations and elastic bands of a clean wall in our DFT code, with starts or steps proposed by the learned potential PET-MAD, 2 runs (36 atoms): 1,060 to 1,843 s each on 16 vCPUs (AMD EPYC, Intel Xeon 6975P-C).", "r²SCAN+rVV10 elastic band in our DFT code, repeated with more images, with starts or steps proposed by the learned potential PET-MAD (36 atoms): 520 s on 16 vCPUs (AMD EPYC).", "r²SCAN+rVV10 single points in our DFT code, with a search for lower electronic states (36 atoms): 101 s on 16 vCPUs (AMD EPYC).", "LDA relaxation of the unit cell in our DFT code, with starts or steps proposed by the learned potential PET-MAD, and its Berry phases, 2 runs (4 atoms): 58 to 119 s each on 8 vCPUs (AMD EPYC 9755, Intel Xeon).", "LDA single points in our DFT code, with a search for lower electronic states (36 atoms): 57 s on 16 vCPUs (Intel Xeon Platinum 8488C).", "HSE06 relaxation of the unit cell in our DFT code, with starts or steps proposed by the learned potential PET-MAD, 2 runs (4 atoms): 59 to 90 s each on 8 vCPUs (AMD EPYC 9755, Intel Xeon).", "HSE06 single points in our DFT code, with a search for lower electronic states (36 atoms): 27 s on one H100.", "r²SCAN relaxation of the unit cell in our DFT code, with starts or steps proposed by the learned potential PET-MAD, and its Berry phases, 2 runs (4 atoms): 77 to 78 s each on 8 vCPUs (Intel Xeon).", "r²SCAN relaxations and elastic bands of a clean wall in our DFT code, with starts or steps proposed by the learned potential PET-MAD, 2 runs (36 atoms): 970 to 2,358 s each on 16 vCPUs (AMD EPYC, Intel Xeon 6975P-C).", "r²SCAN single points in our DFT code, with a search for lower electronic states (36 atoms): 103 s on 16 vCPUs (AMD EPYC).", "PBEsol relaxation of the unit cell in our DFT code, with starts or steps proposed by the learned potential PET-MAD, and its Berry phases, 2 runs (4 atoms): 32 to 61 s each on 8 vCPUs (AMD EPYC).", "PBEsol relaxations and elastic bands of a clean wall in our DFT code, with starts or steps proposed by the learned potential PET-MAD, 2 runs (36 atoms): 818 to 1,370 s each on 16 vCPUs (AMD EPYC).", "PBEsol single points in our DFT code, with a search for lower electronic states (36 atoms): 72 s on 16 vCPUs (Intel Xeon 6975P-C)."]}